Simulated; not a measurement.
{"formula": "CdPtUO6", "space_group": "P-31c", "property": "orbital make-up of the electronic states", "method": {"name": "r²SCAN, with Löwdin's projections of the states", "program": "our DFT code", "known_error": "In our tests on 61 crystals, our DFT code and VASP agreed within 0.05 eV on a centre and 1 point on a share nine times in ten, but another choice of orbitals often changes a share by 10 to 60% of itself, and typically moves a centre by 0.1 eV, or by 0.3 for an early metal's d and 0.7 for a metal's p."}, "notes": ["Our DFT code projects the states on free atoms' orbitals, made orthogonal by Löwdin's method, and our own script averages over energy, so counts and shares are approximate.", "A shell's centre is the mean energy of the middle 80% of its filled states, over all its element's atoms, and its marks are the means around their 10% and 90% points. Its count includes its share of the bonds, so a formally empty shell has one too.", "What a shell has below the lowest energy that is counted, as in the 2s bands of N, O and F, is left out, so its count can be short.", "In our tests against measurement (in arXiv:1505.05245 and arXiv:2007.11150), r²SCAN put the d states of Zn and Cd 1.6 to 3.2 eV too high.", "Energies are from the valence-band top, and states are counted down to −12 eV, or −17 for Cd 4d. A shell may have gaps between its marks, so its centre is a mean and needn't be a level. Weight in a distant band can pull a mark far out, and the centre too.", "In reality the 5f states of U are much changed by spin–orbit coupling and by correlation, which are left out, so their figures are only a rough guide.", "The shares of the highest filled and the lowest empty state are means over any states that are degenerate with them. Those within 0.3 eV can differ, since a flatter band nearby can outweigh that state.", "The rest of the states lies in shells that aren't named, such as most elements' outer s, or in no orbital, as between the atoms. Most metals' empty p shells aren't projected on, so their neighbours' counts and shares take in part of that weight.", "The d shell of U is wide enough to take in part of the neighbours' states, so its weight in the filled states can be too high.", "These states are calculated without spin–orbit coupling, which would split Pt 5d.", "The remaining notes are on the crystal's structure and ground state.", "Where empty 5f levels set the gap, that in r²SCAN can be far narrower than a hybrid functional's, and we haven't tested it against measurement.", "With spin–orbit coupling a gap in r²SCAN is usually too narrow, so it needn't be nearer the real one than the gap without."], "structure": {"cell": {"a": 5.326, "c": 9.82}, "sites": [["Cd", "2b", 0, 0, 0], ["Pt", "2c", "1/3", "2/3", 0.25], ["U", "2d", "2/3", "1/3", 0.25], ["O", "12i", 0.0107, 0.3561, 0.1368]], "relaxed_in": "r²SCAN", "starting_structure": "a calculated one from the Alexandria database"}, "values": {"filled_shells": {"Cd 4d": {"electrons_per_atom": 9.9, "centre_eV": -6.88, "lower_mark_eV": -7.5, "upper_mark_eV": -4.9}, "Pt 5d": {"electrons_per_atom": 7.6, "centre_eV": -4.05, "lower_mark_eV": -6.4, "upper_mark_eV": -0.5}, "U 6d": {"electrons_per_atom": 1.6, "centre_eV": -4.46, "lower_mark_eV": -6.7, "upper_mark_eV": -2.1}, "U 5f": {"electrons_per_atom": 2.5, "centre_eV": -2.49, "lower_mark_eV": -4.8, "upper_mark_eV": -0.7}, "O 2p": {"electrons_per_atom": 4.7, "centre_eV": -3.29, "lower_mark_eV": -6.2, "upper_mark_eV": -1.0}}, "shares_within_0.3_eV_of_the_valence_band_top_percent": {"O 2p": 62, "Pt 5d": 26, "U 5f": 6, "Cd 4d": 3, "U 6d": 1, "the rest": 4}, "shares_within_0.3_eV_of_the_conduction_band_bottom_percent": {"U 5f": 98, "O 2p": 1}, "shares_of_the_highest_filled_state_percent": {"O 2p": 63, "Pt 5d": 25, "U 5f": 4, "Cd 4d": 4, "U 6d": 1, "the rest": 4}, "shares_of_the_lowest_empty_state_percent": {"U 5f": 99}}, "ground_state": {"method": "r²SCAN", "program": "our DFT code", "energy_above_hull_meV_per_atom": 52, "magnetic_order": "none"}, "run_times": {"this_property": ["Our DFT code, r²SCAN single point with density of states (18 atoms, 108 k-points, 864-point k-mesh for the density of states): 39 s on 16 vCPUs (Intel Xeon)."]}}